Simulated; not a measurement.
{"material": "A free film of non-polar orthorhombic (Pbcn) ZrO2 with (001) faces, 2 layers of cations thick, at its crystal's own lattice, bare", "series": ["A free film of ZrO2 with faces that come from the fluorite cube's {100}, 2 layers of cations thick, at its crystal's own lattice, bare. What changes is the phase and its face.", "A free film of non-polar orthorhombic (Pbcn) ZrO2 with (001) faces, at its crystal's own lattice, bare. What changes is the thickness.", "A free film of a compound in the phase non-polar orthorhombic (Pbcn) with (001) faces, 2 layers of cations thick, at its crystal's own lattice, bare. What changes is the compound."], "method": "Plane-wave PAW DFT in VASP 6.6.1, with static nuclei and a 600 eV cutoff, on a neutral periodic film of Zr4O8 with 14 Å of vacuum and a dipole correction. It was cut from the crystal's r²SCAN+rVV10 structure (indexed on a cell of 5.029, 5.615 and 5.183 Å at 90.0°, 90.0° and 90.0°), with a face of 5.029 × 5.615 Å at 90.0°. Energies are on a 2×2 k-mesh that is shifted off Γ. Levels are on a 2×2 one with Γ, which can miss a band's edge, and so are HSE06's energies, as differences from r²SCAN+rVV10's. One-shot HSE06 is HSE06's energy and levels on r²SCAN+rVV10's orbitals, without self-consistency. There is no vibrational energy, substrate or electrode. The learned potential PET-MAD, with an electrostatic term of ours, relaxed 183 arrangements of a face on 1 cut between the layers of cations, with the inside held, and then 16 whole films. It also relaxed 5 starts made from the forms that like films take at another thickness or strain, in a smaller cell or in a like compound. With steps from PET-MAD, r²SCAN+rVV10 relaxed 5 structures, and this is the lowest. The others ended +0.72, +0.72, +0.72 and +0.80 eV from it. One that only DFT keeps may have little or no barrier against leaving its phase. No larger cell was searched, and no other phase unless this film or a like one fell into it. Every atom was free, with no symmetry. The other functionals' values are single points on that structure and on its crystal's. By our own marks, a film keeps its phase if at most a twentieth of its middle layers' bonds break, as few are new, and as vectors they lie within 0.35 Å of the crystal's on average. A bond that moves by over 1.2 Å counts as broken.", "known_errors": ["r²SCAN+rVV10's bare surface energies, as means over Wulff shapes, against 17 measured on oxides, nearly all by calorimetry on powders: 28% off on average (our mark is 25%), and 7 are too large in size; the changes between them are 79% off (mark 50%), and 37 of 49 go the right way. This missed our marks. The measurements disagree too: monoclinic ZrO2 has 3.45 J/m² by its heat of solution (Radha et al., 2009), and 1.93 by that of adsorbing water (Drazin and Castro, 2015).", "r²SCAN+rVV10's shifts of the outer atoms, against 18 from diffraction on TiO2, Al2O3, MgO and ZnO: 64% off on average (our mark is 40%), and 12 are too large in size; 16 of 18 have the right sign. This missed our marks.", "The crystals' ionisation energies in HSE06, one-shot or self-consistent, against 9 from photoemission on oxides and GaN: 7% off on average (our mark is 10%), and 3 are too large in size; the changes between them are 71% off (mark 50%), and 24 of 27 go the right way. This missed our marks.", "A search with twice the effort, from another seed, found a lower form, by over 0.02 J/m², in 0 of 40 bare films that keep their phase. The largest gain was 0.00 J/m², or 0% of their mean surface energy.", "The records give the forms so found, but a film with no such start may have missed as much.", "In PBEsol, Quantum ESPRESSO's energies for each area differ from VASP's by 1.1% on average, in 82 of our bare films.", "On average over the 319 of our bare ZrO2 films that had both, one-shot HSE06 differs from self-consistent HSE06 by 0.2% in the energy for each area, +0.05 eV (+0.6%) in the ionisation energy and +0.12 eV (+2.4%) in the gap."], "doubts": ["Some of these results are doubtful; see the notes after them."], "thickness_at_the_crystal's_density_nm": 0.52, "r²SCAN+rVV10_phase": "Of the 12 bonds that its middle has as cut, it has broken 6, and it has made 0 new. As vectors they lie 1.28 Å from the crystal's. The coordination there is 4.9. So it has left its phase, as it was cut.", "energies": {"about": "The film's energy over that of its crystal, for the area of its two faces, so it's their mean.", "excess_energy_J_per_m2": {"r²SCAN+rVV10": 1.47, "r²SCAN": 1.263, "PBEsol": 1.168, "LDA": 1.393, "one-shot HSE06": 1.131, "HSE06": 1.127, "spread_as_percent_of_the_main_value": 23}, "the_compound's_usual_phase": "monoclinic (P2₁/c)", "the_film's_energy_over_that_phase's_crystal_meV_per_cation": {"r²SCAN+rVV10": 1437.9, "r²SCAN": 1238.5, "PBEsol": 1188.6, "LDA": 1425.9, "one-shot HSE06": 1105.0, "HSE06": 1105.1}, "its_own_crystal's_part_of_that_meV_per_cation": {"r²SCAN+rVV10": 142.5, "r²SCAN": 125.9, "PBEsol": 159.5, "LDA": 198.1, "one-shot HSE06": 108.6, "HSE06": 112.1}}, "r²SCAN+rVV10_stress": {"about": "The film's stress beyond its crystal's, as the mean of its two faces. It's positive where a face would shrink, and x is along the cell's first axis.", "excess_stress_N_per_m": {"xx": 0.6, "yy": 2.49, "xy": 4.46}}, "levels_eV": {"the_top's_vacuum_over_the_bottom's": {"r²SCAN+rVV10": 0.0, "r²SCAN": 0.0, "PBEsol": 0.0, "LDA": 0.0, "HSE06": 0.0}, "about_the_edges": "Against the vacuum beside each face. The film's own edges are its last filled and first empty levels, wherever in the film they lie.", "the_film's_own_edges": {"r²SCAN+rVV10": {"top": {"ionisation_energy": 7.13, "electron_affinity": 2.62}, "bottom": {"ionisation_energy": 7.13, "electron_affinity": 2.62}, "gap": 4.51}, "one-shot HSE06": {"top": {"ionisation_energy": 7.9, "electron_affinity": 2.18}, "bottom": {"ionisation_energy": 7.9, "electron_affinity": 2.18}, "gap": 5.72}, "HSE06": {"top": {"ionisation_energy": 7.84, "electron_affinity": 2.23}, "bottom": {"ionisation_energy": 7.85, "electron_affinity": 2.23}, "gap": 5.61}}}, "r²SCAN+rVV10_structure": {"about": "Coordinations are Hoppe's effective ones, with their weighted bond lengths. An anion's charge is Bader's, with its hydrogens'. A face's anions are those down to 1.2 Å under its outer layer of cations.", "space_group_within_0.05_A": "P-1", "its_cut_leaves_two_like_faces": true, "the_crystal": {"coordination": 5.7, "bond_A": 2.096, "bader_charge_e": 2.69, "anions": ["8 O on 3 cations at 2.11 Å, -1.34 e"]}, "layers_of_cations_from_the_top": {"coordination": [4.9, 4.9], "bond_A": [2.048, 2.048], "bader_charge_e": [2.61, 2.61]}, "spacings_between_them_A": [2.769], "their_changes_from_the_crystal's_percent": [6.8], "each_face's_anions_and_any_foreign_ones_inside": {"top": ["2 O on 2 cations at 2.04 Å, -1.30 e", "2 O on 3 cations at 2.07 Å, -1.31 e"], "bottom": ["2 O on 2 cations at 2.04 Å, -1.30 e", "2 O on 3 cations at 2.07 Å, -1.31 e"]}, "cell_A": [[5.029, 0.0, 0.0], [0.0, 5.615, 0.0], [0.0, 0.0, 18.3]], "fractional_positions": {"O": "0.3321 0.1054 0.6176; 0.8321 0.6054 0.6176; 0.3084 0.5731 0.5366; 0.8084 0.0731 0.5366; 0.1919 0.9301 0.4634; 0.6919 0.4300 0.4634; 0.1682 0.3978 0.3824; 0.6682 0.8978 0.3824", "Zr": "0.0963 0.8574 0.5756; 0.5962 0.3574 0.5756; 0.9041 0.1457 0.4244; 0.4041 0.6457 0.4244"}}, "notes_on_the_results": {"doubts": ["ZrO2's free Pbcn crystal isn't quite a minimum in r²SCAN+rVV10. ", "This film has left the phase that it was cut from, so its values are those of what it became, and its energy for each area isn't that phase's surface energy. "]}, "run_times": ["a crystal's r²SCAN+rVV10 relaxation in VASP, with steps from PET-MAD, 10 runs (12 to 24 atoms): 274 to 1,537 s each on 16 vCPUs (AMD EPYC, Intel Xeon).", "a search of the faces with the learned potential PET-MAD, 2 runs (12 atoms): 72 to 126 s each on 16 vCPUs (AMD EPYC, Intel Xeon).", "a film's r²SCAN+rVV10 relaxation in VASP, with steps from PET-MAD, 5 runs (12 atoms): 234 to 1,282 s each on 8 vCPUs (AMD EPYC, Intel Xeon).", "relaxations with the learned potential PET-MAD (12 atoms): 19 s on 8 vCPUs (Intel Xeon).", "a film's single points in VASP, in r²SCAN+rVV10, r²SCAN, PBEsol and the LDA, with Bader's charges by critic2 (12 atoms): 342 s on 8 vCPUs (AMD EPYC).", "a film's one-shot HSE06 single point in VASP, after one in r²SCAN+rVV10 (12 atoms): 83 s on 16 vCPUs (Intel Xeon).", "a film's HSE06 single point in VASP, after one in r²SCAN+rVV10 (12 atoms): 393 s on 16 vCPUs (AMD EPYC).", "a crystal's single points in VASP, in r²SCAN+rVV10, r²SCAN, PBEsol and the LDA, with Bader's charges by critic2 (12 atoms): 153 s on 8 vCPUs (AMD EPYC).", "a crystal's one-shot HSE06 single point in VASP, after one in r²SCAN+rVV10, 3 runs (12 atoms): 97 to 199 s each on 8 vCPUs (AMD EPYC).", "a crystal's HSE06 single point in VASP, after one in r²SCAN+rVV10 (12 atoms): 698 s on 16 vCPUs (AMD EPYC).", "a crystal's single points in VASP, in r²SCAN+rVV10, r²SCAN, PBEsol and the LDA, with Bader's charges by critic2, 2 runs (12 atoms): 179 to 256 s each on 16 vCPUs (AMD EPYC).", "a crystal's HSE06 single point in VASP, after one in r²SCAN+rVV10, 2 runs (12 atoms): 838 to 1,148 s each on 32 vCPUs (AMD EPYC).", "a crystal's r²SCAN+rVV10 relaxation in VASP, with steps from PET-MAD, 2 runs (12 atoms): 330 to 446 s each on 8 vCPUs (Intel Xeon)."]}